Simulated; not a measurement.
{"material": "amorphous C₆₀Si₂₀H₁₅N₅ at 2.376 g/cm³", "family": "covalent amorphous films", "design": {"base": "C", "second": "H", "second_percent": 15, "third": "Si", "third_percent": 20, "fourth": "N", "fourth_percent": 5, "packing": 86}, "nominal_atomic_percent": {"C": 60.0, "H": 15.0, "N": 5.0, "Si": 20.0}, "method": "One cell of this glass, which learned potentials quenched from the melt and DFT then relaxed. One cell's values scatter about the glass's. Springs hindered gas molecules from forming while it was hot, and where there is Si they also hinder any O from bonding to C or H. The density is an input. So fast a quench leaves far more dangling bonds than a real film has, and the composition may really crystallise or unmix. VASP then calculated the cells in r²SCAN+rVV10 at one k-point, without spin. A cell counts as relaxed if no force is over 0.15 eV/Å. A learned potential proposes how the ions follow a strain or a field, and directions in which it slides are pinned. That can leave one cell's modulus a fifth too high. The moduli are Voigt's averages, an upper bound. Neighbours are counted within 0.4 Å of the sum of their covalent radii but not across four-membered rings, and their means are over the atoms other than hydrogen. The mean bond length averages each kind of bond's median, and leaves out bonds to hydrogen. The formation energy is from the elements' crystals and molecules, whose runs had their own cutoff and k-meshes, with no correction. The electrons' responses are plain r²SCAN's. The spectrum is of independent electrons on a finer mesh, with the empty bands raised by HSE06's shift. The index is at 633 nm, from ε∞ in a finite field, with that spectrum's dispersion. A defect's absorption can pull a cell's index below √ε∞.", "check_against_measurements": {"summary": "Against measurements on deposited films, at their measured densities, this method's mean error, and its root-mean-square error in a change, were: Young's modulus 15% high and 31% (9 cases, and 4 with no value); index 31% high and 76% (10 cases, and 7 with no value); dielectric constant κ 4% low and 23% (13 cases, and 1 with no value). Over amorphous materials of all sorts, they were 1% high and 2% for 50 bond lengths, and 1% high and 13% for 53 coordination numbers. The index did no better than predicting no change. No formation energy or thermal conductivity was compared.", "properties": {"Young's modulus": {"bar": "missed, with an error in a change of 31%, against a bar of 22% and 143% for predicting no change", "least_change_taken_as_resolved": "37%"}, "dielectric constant κ": {"bar": "missed, with an error in a change of 23%, against a bar of 15% and 40% for predicting no change", "least_change_taken_as_resolved": "27%"}, "mean bond length": {"bar": "missed, with an error in a change of 2.7% among films, against a bar of 2% and 22% for predicting no change", "least_change_taken_as_resolved": "4%"}, "mean coordination number": {"bar": "missed, with an error in a change of 13% (15% among films), against a bar of 10% and 69% for predicting no change", "least_change_taken_as_resolved": "17%"}}, "failed": {"refractive index": "an error in a change of 76%, against a bar of 3.5% and 18% for predicting no change"}}, "atoms_in_the_cell": {"C": 66, "H": 17, "N": 5, "Si": 22}, "density_g_per_cm3": 2.376, "youngs_modulus_gpa": 182.787, "mean_coordination": 3.473, "mean_bond_length_angstrom": 1.681, "formation_energy_ev_per_atom": 0.27, "pressure_gpa": 3.25, "bulk_modulus_gpa": 117.236, "shear_modulus_gpa": 73.696, "hse06_gap_between_levels_at_gamma_ev": 0.574, "failures": ["It gave no response to a field. Its gap in r²SCAN is under 0.25 eV, which is too narrow for a finite field."], "structure_from_the_learned_potential": {"cubic_cell_side_angstrom": 10.153, "positions_angstrom": {"C": [[7.822, 4.997, 6.523], [3.433, 4.856, 9.641], [6.963, 8.684, 9.751], [7.815, 4.991, 1.02], [7.98, 3.744, 1.645], [0.792, 1.025, 7.175], [3.877, 6.607, 5.19], [3.331, 4.797, 8.165], [5.845, 9.811, 6.531], [9.712, 6.158, 4.657], [6.512, 4.419, 7.078], [0.366, 2.161, 7.985], [0.12, 1.958, 9.379], [6.967, 5.799, 1.867], [6.355, 7.627, 7.44], [4.99, 6.199, 4.454], [0.298, 3.486, 7.395], [7.623, 9.091, 2.767], [2.534, 6.023, 5.268], [1.129, 4.643, 3.8], [3.587, 8.927, 1.517], [8.611, 2.646, 1.019], [7.178, 0.245, 6.045], [2.391, 4.967, 1.724], [4.062, 7.679, 6.221], [4.444, 3.987, 0.102], [0.262, 4.525, 8.482], [4.286, 0.056, 1.318], [6.773, 8.022, 2.922], [7.522, 1.538, 6.401], [9.398, 4.238, 9.526], [2.676, 10.119, 9.718], [6.433, 0.621, 8.927], [3.478, 3.977, 3.749], [9.376, 2.919, 10.026], [4.831, 3.675, 4.377], [3.414, 4.134, 2.334], [7.39, 3.794, 2.898], [3.301, 2.253, 8.137], [1.212, 5.092, 2.481], [8.353, 9.038, 1.485], [0.898, 0.258, 1.912], [6.291, 8.518, 8.5], [8.028, 10.075, 3.632], [7.19, 10.053, 9.896], [2.378, 4.537, 4.606], [6.607, 4.96, 3.032], [3.011, 8.647, 0.113], [3.766, 0.759, 0.293], [5.908, 9.846, 8.041], [5.482, 4.988, 3.932], [5.59, 2.28, 4.171], [8.125, 9.752, 5.088], [4.451, 3.742, 1.512], [10.084, 4.821, 4.612], [8.644, 5.28, 10.079], [8.054, 0.19, 0.82], [8.357, 2.34, 5.556], [8.345, 1.326, 1.552], [8.463, 1.175, 3.014], [7.697, 7.916, 0.656], [2.58, 5.527, 0.398], [6.956, 7.168, 1.786], [6.153, 2.044, 9.002], [5.576, 8.263, 6.245], [3.11, 3.511, 7.544]], "H": [[0.548, 9.22, 8.546], [5.652, 4.898, 6.611], [0.32, 5.497, 2.02], [4.651, 3.782, 5.449], [4.199, 8.116, 1.913], [5.302, 3.214, 1.907], [5.441, 4.276, 9.897], [5.104, 0.377, 1.949], [9.123, 10.063, 5.41], [6.869, 2.588, 9.616], [8.119, 8.668, 5.202], [1.226, 4.519, 8.993], [6.413, 4.736, 8.122], [0.07, 0.224, 7.287], [0.131, 5.508, 8.071], [5.202, 1.815, 3.266], [3.893, 8.366, 9.665]], "N": [[1.836, 7.102, 8.291], [1.116, 8.2, 3.212], [9.194, 7.37, 8.166], [1.055, 8.342, 6.054], [0.332, 7.58, 0.51]], "Si": [[0.55, 8.035, 7.673], [0.075, 8.68, 1.847], [7.963, 6.179, 5.06], [6.218, 7.502, 4.591], [6.228, 2.564, 7.23], [7.909, 6.736, 7.236], [1.917, 3.439, 6.112], [1.891, 7.163, 10.011], [1.036, 7.257, 4.673], [1.13, 1.452, 5.334], [0.18, 1.494, 3.173], [1.095, 0.771, 0.194], [9.039, 7.041, 9.859], [2.929, 6.319, 7.214], [5.021, 1.229, 5.668], [2.296, 9.466, 2.783], [2.724, 9.045, 6.237], [2.555, 0.559, 7.888], [9.195, 3.836, 6.008], [7.461, 2.41, 3.995], [4.389, 2.222, 9.557], [3.066, 0.435, 4.634]]}}, "structure_relaxed_by_dft": {"cubic_cell_side_angstrom": 10.153, "positions_angstrom": {"C": [[7.847, 5.02, 6.591], [3.483, 4.895, 9.633], [6.926, 8.671, 9.788], [7.806, 4.995, 1.022], [7.97, 3.741, 1.64], [0.765, 1.021, 7.16], [3.846, 6.602, 5.155], [3.36, 4.817, 8.149], [5.827, 9.816, 6.535], [9.701, 6.142, 4.611], [6.514, 4.413, 7.096], [0.356, 2.165, 7.978], [0.107, 1.947, 9.364], [6.94, 5.791, 1.864], [6.309, 7.619, 7.473], [4.964, 6.187, 4.441], [0.322, 3.496, 7.397], [7.617, 9.098, 2.776], [2.511, 6.004, 5.254], [1.125, 4.631, 3.775], [3.605, 8.93, 1.531], [8.616, 2.648, 1.017], [7.192, 0.225, 6.067], [2.415, 4.991, 1.715], [4.037, 7.671, 6.213], [4.467, 4.019, 0.099], [0.272, 4.534, 8.485], [4.33, 0.065, 1.312], [6.74, 8.031, 2.921], [7.538, 1.519, 6.407], [9.412, 4.248, 9.536], [2.692, 10.126, 9.714], [6.396, 0.613, 8.939], [3.47, 3.944, 3.746], [9.393, 2.916, 10.035], [4.831, 3.652, 4.383], [3.438, 4.168, 2.342], [7.344, 3.76, 2.879], [3.281, 2.266, 8.137], [1.213, 5.104, 2.474], [8.356, 9.03, 1.499], [0.918, 0.263, 1.893], [6.263, 8.506, 8.526], [8.042, 10.067, 3.644], [7.135, 10.04, 9.935], [2.364, 4.54, 4.611], [6.577, 4.939, 3.015], [3.041, 8.659, 0.109], [3.797, 0.768, 0.296], [5.886, 9.845, 8.052], [5.484, 4.976, 3.943], [5.584, 2.256, 4.179], [8.132, 9.728, 5.101], [4.479, 3.776, 1.508], [10.065, 4.798, 4.576], [8.634, 5.277, 10.064], [8.022, 0.192, 0.835], [8.413, 2.312, 5.546], [8.356, 1.324, 1.551], [8.489, 1.172, 3.007], [7.696, 7.907, 0.681], [2.582, 5.524, 0.385], [6.942, 7.172, 1.802], [6.163, 2.048, 8.97], [5.548, 8.259, 6.251], [3.145, 3.53, 7.528]], "H": [[0.598, 9.253, 8.572], [5.663, 4.906, 6.624], [0.305, 5.451, 1.99], [4.651, 3.751, 5.459], [4.232, 8.112, 1.901], [5.312, 3.199, 1.884], [5.467, 4.236, 9.862], [5.184, 0.374, 1.906], [9.145, 10.0, 5.429], [6.878, 2.597, 9.587], [8.106, 8.64, 5.209], [1.247, 4.537, 8.981], [6.406, 4.691, 8.154], [0.045, 0.221, 7.302], [0.118, 5.515, 8.068], [5.227, 1.797, 3.253], [3.928, 8.378, 9.66]], "N": [[1.828, 7.109, 8.282], [1.123, 8.222, 3.22], [9.191, 7.436, 8.208], [1.033, 8.344, 6.056], [0.354, 7.588, 0.519]], "Si": [[0.547, 8.071, 7.691], [0.08, 8.694, 1.845], [8.001, 6.28, 5.159], [6.209, 7.496, 4.593], [6.24, 2.559, 7.194], [7.915, 6.782, 7.28], [1.909, 3.448, 6.128], [1.91, 7.18, 10.008], [1.01, 7.265, 4.663], [1.041, 1.473, 5.328], [0.195, 1.515, 3.148], [1.086, 0.744, 0.166], [9.049, 7.042, 9.893], [2.932, 6.341, 7.208], [5.005, 1.218, 5.67], [2.306, 9.487, 2.781], [2.698, 9.065, 6.2], [2.543, 0.572, 7.885], [9.191, 3.843, 6.018], [7.464, 2.388, 4.001], [4.398, 2.222, 9.534], [3.032, 0.494, 4.632]]}}, "run_times": ["melt and quenches on learned NEPs in LAMMPS, and an anneal on PET-MAD-S 1.6, 6 runs (110 atoms): 6,321 to 6,446 s each on 4 vCPUs (AMD EPYC).", "r²SCAN+rVV10 relaxation in VASP, 5 runs (110 atoms): 209 to 1,032 s each on 16 vCPUs (AMD EPYC, Intel Xeon).", "r²SCAN response to a field in VASP, with no result, 3 runs: 33 to 1,852 s each on 16 vCPUs (AMD EPYC, Intel Xeon).", "r²SCAN+rVV10 elastic constants in VASP, 5 runs (110 atoms): 481 to 1,057 s each on 16 vCPUs (AMD EPYC, Intel Xeon).", "HSE06 levels in VASP, 4 runs (110 atoms): 99 to 105 s each on 16 vCPUs (AMD EPYC).", "r²SCAN optical spectrum in VASP, 4 runs (110 atoms): 370 to 648 s each on 16 vCPUs (AMD EPYC).", "r²SCAN response to a field in VASP (110 atoms): 2,260 s on 16 vCPUs (AMD EPYC).", "r²SCAN+rVV10 force constants in VASP (110 atoms): 697 s on 16 vCPUs (AMD EPYC)."]}